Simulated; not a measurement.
{"formula": "CsY(CO3)2", "space_group": "C2/c", "property": "band gap", "method": {"name": "HSE06, without phonons or spin–orbit coupling, but for the values that name the coupling", "program": "dft"}, "notes": ["Coordinates of k are in the reciprocal axes of the conventional cell."], "caution": "The crystal's structure or ground state is in some doubt; see the notes after the results.", "structure": {"cell": {"a": 9.031, "b": 9.225, "c": 7.325, "beta": 111.06}, "sites": [["Cs", "4e", 0, 0.0959, 0.25], ["Y", "4e", 0, 0.5939, 0.25], ["C", "8f", 0.2186, 0.3713, 0.2352], ["O", "8f", 0.0825, 0.378, 0.0902], ["O", "8f", 0.1767, 0.2227, 0.7566], ["O", "8f", 0.2389, 0.4657, 0.3708]], "relaxed_in": "r²SCAN", "starting_structure": "a calculated one from the Alexandria database"}, "values": {"band_gap_eV": 6.15, "gap_type": "direct", "valence_top_at": "zone-boundary point k = (0, 1, 0)", "conduction_bottom_at": "zone-boundary point k = (0, 1, 0)", "least_direct_gap_eV": 6.15, "band_gap_with_spin_orbit_eV": 6.15}, "ground_state": {"method": "r²SCAN", "program": "dft", "energy_above_hull_meV_per_atom": 12, "band_gap_eV": 4.86, "magnetic_order": "none"}, "notes_on_the_results": {"notes": ["Spin–orbit coupling doesn't change the gap in r²SCAN on this structure, and so is taken not to change HSE06's.", "The remaining notes are on the crystal's structure and ground state.", "The crystal lies 12 meV per atom above another structure of this formula, one built by analogy with a form of CsGdC₂O₆, in space group P-1."], "on_the_method": {"known_error": "In our tests on 19 crystals other than halides to which it gave over 6 eV, HSE06 missed the measured gap, mostly an edge of absorption, by 0.65 eV on average, and was usually too narrow."}}, "run_times": {"this_property": ["HSE06 single point with band energies (20 atoms, 18 k-points, bands at 4 k-points): 10 s on 16 vCPUs (AMD EPYC).", "r²SCAN+SOC single point with band energies (20 atoms, 45 k-points, with a search for the band edges over many further k-points): 16 s on 16 vCPUs (AMD EPYC).", "Together these used 6.9 vCPU-minutes.", "Of these, the runs added for a study of the band edges with spin–orbit coupling (methods run: r²SCAN+SOC) used 4.3 vCPU-minutes.", "A calculation may also rest on runs that weren't added for it."]}}